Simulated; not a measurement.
{"material": "amorphous Tb₀.₆Si₀.₄O₁.₇ on 4H-SiC", "family": "amorphous insulators on GaN and silicon carbide", "design": {"channel": "4H-SiC", "host": "Tb", "guest": "Si", "share": 0.4, "nitrogen": 0}, "what": "one cell of amorphous Tb₀.₆Si₀.₄O₁.₇", "formula": "Tb24O68Si16", "method": "Quenched from the melt with the learned potential PET-MAD, which also gave the vibrations, and relaxed with its cell in r²SCAN (our DFT code). The gap with vibrations is from one snapshot, so its difference from the gap at rest is noisy. A gap is at Γ. It passes over one filled level for every 20 anions, and up to as many empty ones that are spread over fewer than ten atoms. The optical permittivity is from r²SCAN in VASP.", "check_against_measurements": {"summary": "Barriers for holes were compared with 18 photoemission values from three groups, mostly of simple oxides on GaN. A change of insulator within one group's values was 0.63 eV off, against 1.03 eV for predicting no change, but among the metal oxides alone it was hardly better than predicting no change. Barriers for electrons failed the same check (1.6 eV off, no better than no change), and oxynitrides, the interface's own dipole and the other properties are unchecked.", "properties": {"barrier for holes": {"bar": "missed, with an error in a change of 0.63 eV, where 0.5 was allowed and predicting no change gives 1.03", "least_change_taken_as_resolved": "0.65 eV"}}, "failed": {"barrier for electrons": "an error in a change of 1.63 eV, against a bar of 0.50 and 1.60 for predicting no change"}}, "known_limit": "Against 12 measured cases on GaN and SiC, ten of this method's conduction edges were within about 0.8 eV, as often high as low. MgO's was about 3 eV too low, and that of an oxide of Al and Ti 1.5 eV too high. So a change in the barrier for electrons between insulators was no better than predicting none. Where our DFT code holds a lanthanide's 4f shell in the core, it uses pslibrary's PAW files with an added f projector. That projector was set by agreement with VASP, so a repeat in VASP isn't wholly independent.", "caveats": ["The learned potential treated Tb as Y. DFT has Tb with its 4f shell in the core, so the edges leave out any 4f levels.", "By our own rule, a cell is partly crystallised if its cations' strongest Bragg peak is over half a perfect crystal's. Glassy ones have 0.15 to 0.4 of it, and some lie between.", "The hybrid's gaps of these glasses can miss those of real films by about 2 eV either way. Silica's is 9.9 eV against a measured 8.9 (Afanas'ev and Stesmans, 2000), and MgO's barriers on GaN are 2.3 eV for holes and 0.1 for electrons, against a measured 1.2 and 2.8 (Supardan and colleagues, 2019)."], "quench_ps": 13.8, "partly_crystallised": false, "density_g_cm3": 5.714, "optical_permittivity_zz": 3.104, "gap_ev": {"r2scan": 4.402, "hse06": 5.45, "dielectric_dependent_pbe0": 6.858, "dielectric_dependent_pbe0_with_vibrations": 6.547}, "cations": {"Si": {"anions_around": 4.0, "median_bond_angstrom": 1.632}, "Tb": {"anions_around": 6.5, "median_bond_angstrom": 2.329}}, "largest_force_left_ev_angstrom": 0.046, "structure_from_learned_potential": {"lattice_angstrom": [[11.612, 0.0, 0.0], [0.0, 11.612, 0.0], [0.0, 0.0, 11.612]], "sites_fractional": [["O", 0.7285, 0.7939, 0.375], ["O", 0.3563, 0.6598, 0.5425], ["Si", 0.0271, 0.8194, 0.0239], ["O", 0.6064, 0.0139, 0.1129], ["O", 0.4979, 0.7945, 0.3612], ["O", 0.6376, 0.4102, 0.8253], ["O", 0.0927, 0.3519, 0.1596], ["O", 0.7128, 0.1373, 0.5898], ["O", 0.2008, 0.8891, 0.3899], ["Tb", 0.7882, 0.8811, 0.8789], ["O", 0.5807, 0.7592, 0.9213], ["Tb", 0.9417, 0.4632, 0.7959], ["O", 0.0569, 0.4196, 0.9437], ["Tb", 0.0603, 0.7691, 0.7752], ["O", 0.0527, 0.7064, 0.1038], ["Tb", 0.7151, 0.3698, 0.9878], ["O", 0.9359, 0.7614, 0.9319], ["Tb", 0.8086, 0.1168, 0.4154], ["Tb", 0.0211, 0.5631, 0.5112], ["O", 0.3289, 0.4216, 0.2338], ["O", 0.1808, 0.1175, 0.6132], ["O", 0.9171, 0.416, 0.4306], ["Tb", 0.6342, 0.5964, 0.8173], ["Tb", 0.4603, 0.4784, 0.1113], ["Tb", 0.6129, 0.1945, 0.2036], ["Si", 0.3642, 0.1287, 0.355], ["O", 0.3661, 0.9679, 0.6485], ["O", 0.5236, 0.2873, 0.6303], ["Tb", 0.5387, 0.0929, 0.538], ["O", 0.2053, 0.9253, 0.1735], ["Tb", 0.6262, 0.9175, 0.2725], ["Tb", 0.5186, 0.872, 0.7702], ["Tb", 0.2787, 0.9736, 0.9977], ["Si", 0.4692, 0.7048, 0.2617], ["Si", 0.3962, 0.5818, 0.651], ["O", 0.8095, 0.991, 0.2591], ["O", 0.2274, 0.2839, 0.7964], ["O", 0.8817, 0.685, 0.4802], ["O", 0.9452, 0.8034, 0.2934], ["Si", 0.341, 0.6959, 0.8769], ["O", 0.0314, 0.0132, 0.2935], ["O", 0.3302, 0.6947, 0.2475], ["Tb", 0.7476, 0.4305, 0.3197], ["Si", 0.8417, 0.7191, 0.3502], ["O", 0.4367, 0.0633, 0.9739], ["O", 0.3605, 0.8315, 0.8955], ["O", 0.0154, 0.6031, 0.6957], ["Si", 0.9593, 0.3314, 0.5352], ["Si", 0.9986, 0.3576, 0.0621], ["O", 0.6251, 0.0799, 0.3691], ["Si", 0.9305, 0.9345, 0.2352], ["O", 0.6326, 0.5782, 0.0347], ["O", 0.5713, 0.9075, 0.5846], ["Si", 0.6212, 0.7185, 0.0458], ["O", 0.8378, 0.2794, 0.8503], ["O", 0.2115, 0.6583, 0.8432], ["O", 0.3113, 0.4834, 0.7025], ["O", 0.5285, 0.5268, 0.6357], ["Tb", 0.2598, 0.2726, 0.1477], ["Tb", 0.3734, 0.8512, 0.4871], ["O", 0.9512, 0.1949, 0.5233], ["O", 0.3463, 0.3661, 0.0111], ["O", 0.1235, 0.8707, 0.9412], ["O", 0.6313, 0.1963, 0.0002], ["O", 0.6188, 0.3799, 0.1588], ["O", 0.8747, 0.3758, 0.6416], ["Tb", 0.7105, 0.2868, 0.6966], ["Si", 0.2368, 0.0099, 0.6806], ["O", 0.6893, 0.7676, 0.7373], ["O", 0.3696, 0.1946, 0.4764], ["O", 0.0915, 0.3773, 0.5649], ["O", 0.4227, 0.1909, 0.245], ["O", 0.9034, 0.8776, 0.7221], ["Tb", 0.249, 0.4574, 0.8878], ["O", 0.88, 0.431, 0.0906], ["Si", 0.1701, 0.988, 0.294], ["Si", 0.5246, 0.4049, 0.5529], ["O", 0.6381, 0.4064, 0.4745], ["Si", 0.1742, 0.1735, 0.8618], ["O", 0.8138, 0.5533, 0.8892], ["Si", 0.9171, 0.1745, 0.904], ["O", 0.5071, 0.5741, 0.2839], ["O", 0.6247, 0.9938, 0.8729], ["O", 0.8275, 0.61, 0.2638], ["O", 0.7466, 0.7744, 0.07], ["Tb", 0.7639, 0.8334, 0.5736], ["O", 0.8774, 0.9652, 0.5074], ["O", 0.416, 0.0034, 0.3854], ["Tb", 0.9856, 0.0313, 0.635], ["O", 0.4276, 0.6765, 0.7571], ["O", 0.5339, 0.7609, 0.1489], ["O", 0.3954, 0.419, 0.5003], ["O", 0.1941, 0.1568, 0.9978], ["Tb", 0.8684, 0.6227, 0.0652], ["O", 0.3836, 0.5961, 0.9648], ["O", 0.8605, 0.0517, 0.896], ["Si", 0.5744, 0.067, 0.9846], ["O", 0.0365, 0.1653, 0.8226], ["O", 0.1485, 0.6065, 0.3874], ["Tb", 0.3253, 0.5331, 0.3717], ["O", 0.2289, 0.1149, 0.3079], ["O", 0.9601, 0.9164, 0.0996], ["O", 0.1426, 0.9064, 0.6677], ["Tb", 0.1505, 0.7417, 0.2632], ["O", 0.7684, 0.2545, 0.2922], ["O", 0.9513, 0.2268, 0.0293], ["Tb", 0.2676, 0.3004, 0.6059], ["O", 0.2374, 0.0533, 0.8161]]}, "structure_after_r2scan": {"lattice_angstrom": [[11.526, 0.033, 0.254], [0.033, 11.827, -0.021], [0.254, -0.021, 11.414]], "sites_fractional": [["O", 0.7217, 0.8046, 0.3806], ["O", 0.3378, 0.6609, 0.5559], ["Si", 0.0308, 0.8109, 0.0183], ["O", 0.5759, 0.0149, 0.1244], ["O", 0.4981, 0.786, 0.3983], ["O", 0.6324, 0.4158, 0.827], ["O", 0.0715, 0.3211, 0.1681], ["O", 0.7188, 0.1618, 0.5882], ["O", 0.1684, 0.8994, 0.3923], ["Tb", 0.8143, 0.8806, 0.88], ["O", 0.5582, 0.7551, 0.9407], ["Tb", 0.9571, 0.4591, 0.7964], ["O", 0.0587, 0.4144, 0.9554], ["Tb", 0.0798, 0.7616, 0.763], ["O", 0.0562, 0.707, 0.1053], ["Tb", 0.716, 0.3592, 0.9807], ["O", 0.9492, 0.7446, 0.9254], ["Tb", 0.812, 0.1185, 0.4142], ["Tb", 0.9952, 0.5579, 0.5117], ["O", 0.3033, 0.436, 0.2323], ["O", 0.1826, 0.118, 0.6134], ["O", 0.929, 0.4019, 0.4081], ["Tb", 0.6346, 0.6026, 0.8328], ["Tb", 0.459, 0.4787, 0.1197], ["Tb", 0.6102, 0.193, 0.2071], ["Si", 0.3604, 0.1147, 0.3517], ["O", 0.3754, 0.9743, 0.6365], ["O", 0.5183, 0.2972, 0.6251], ["Tb", 0.5431, 0.1006, 0.56], ["O", 0.1962, 0.9274, 0.1712], ["Tb", 0.603, 0.924, 0.2929], ["Tb", 0.5277, 0.884, 0.7954], ["Tb", 0.2775, 0.9717, 0.9941], ["Si", 0.4666, 0.7052, 0.2919], ["Si", 0.3958, 0.5831, 0.654], ["O", 0.7922, 0.9919, 0.2495], ["O", 0.255, 0.2804, 0.7978], ["O", 0.8724, 0.69, 0.4777], ["O", 0.9346, 0.8119, 0.2875], ["Si", 0.3444, 0.6896, 0.8835], ["O", 0.0131, 0.0212, 0.2763], ["O", 0.3245, 0.7162, 0.2911], ["Tb", 0.7647, 0.4218, 0.3017], ["Si", 0.8314, 0.7267, 0.3484], ["O", 0.452, 0.0369, 0.9321], ["O", 0.3525, 0.8243, 0.8962], ["O", 0.024, 0.599, 0.6933], ["Si", 0.981, 0.3274, 0.515], ["Si", 0.9873, 0.3483, 0.0677], ["O", 0.6173, 0.088, 0.3821], ["Si", 0.9153, 0.9367, 0.2226], ["O", 0.6361, 0.5845, 0.0467], ["O", 0.606, 0.9342, 0.6215], ["Si", 0.6173, 0.7223, 0.059], ["O", 0.8392, 0.2845, 0.8245], ["O", 0.2169, 0.6478, 0.8483], ["O", 0.3171, 0.4785, 0.7018], ["O", 0.5255, 0.5304, 0.615], ["Tb", 0.254, 0.2748, 0.1575], ["Tb", 0.3342, 0.8476, 0.4836], ["O", 0.9604, 0.1947, 0.5195], ["O", 0.3542, 0.3616, 0.0178], ["O", 0.1252, 0.87, 0.934], ["O", 0.6297, 0.1864, 0.0013], ["O", 0.6171, 0.3761, 0.1581], ["O", 0.9028, 0.3945, 0.6237], ["Tb", 0.7165, 0.32, 0.6694], ["Si", 0.244, 0.013, 0.675], ["O", 0.7033, 0.768, 0.761], ["O", 0.3744, 0.1744, 0.4765], ["O", 0.1147, 0.372, 0.5332], ["O", 0.4142, 0.1897, 0.2441], ["O", 0.9227, 0.8654, 0.715], ["Tb", 0.2584, 0.4518, 0.8933], ["O", 0.8726, 0.4282, 0.1046], ["Si", 0.1517, 0.9937, 0.2903], ["Si", 0.5247, 0.4081, 0.5389], ["O", 0.6526, 0.4042, 0.4738], ["Si", 0.1872, 0.1785, 0.8625], ["O", 0.8173, 0.5387, 0.8915], ["Si", 0.9206, 0.1857, 0.8799], ["O", 0.4884, 0.5723, 0.2969], ["O", 0.6569, 0.9813, 0.8968], ["O", 0.8208, 0.6179, 0.263], ["O", 0.7464, 0.7746, 0.062], ["Tb", 0.7693, 0.8379, 0.5835], ["O", 0.878, 0.9729, 0.5134], ["O", 0.4056, 0.9849, 0.3607], ["Tb", 0.9873, 0.0332, 0.6424], ["O", 0.4369, 0.6667, 0.7639], ["O", 0.5364, 0.7603, 0.1758], ["O", 0.4007, 0.4088, 0.4784], ["O", 0.2025, 0.1579, 0.0002], ["Tb", 0.8638, 0.6195, 0.0628], ["O", 0.3825, 0.5931, 0.976], ["O", 0.8889, 0.0602, 0.8415], ["Si", 0.5776, 0.0582, 0.9883], ["O", 0.0532, 0.1986, 0.822], ["O", 0.1281, 0.616, 0.3942], ["Tb", 0.3021, 0.5346, 0.3843], ["O", 0.2201, 0.1117, 0.3124], ["O", 0.948, 0.9095, 0.0834], ["O", 0.1628, 0.9027, 0.6543], ["Tb", 0.1376, 0.7483, 0.2701], ["O", 0.7728, 0.2464, 0.2809], ["O", 0.9227, 0.2317, 0.0157], ["Tb", 0.2802, 0.2966, 0.6001], ["O", 0.2348, 0.0522, 0.8143]]}, "run_times": ["r²SCAN and HSE06 on the channel's crystal in our DFT code (8 atoms): 8 s on 16 vCPUs (Intel Xeon).", "melt, quench and vibrations of the glass with PET-MAD, 6 runs (108 atoms): 1,714 to 2,424 s each on 4 vCPUs (AMD EPYC).", "r²SCAN relaxation of the glass in our DFT code, 6 runs (108 atoms): 284 to 584 s each on 16 vCPUs (Intel Xeon).", "levels of the glass in our DFT code, once with HSE06 and twice with dielectric-dependent PBE0, 6 runs (108 atoms): 328 to 396 s each on 16 vCPUs (Intel Xeon).", "melt and quench of the insulator on the channel with PET-MAD, 10 runs (280 atoms): 717 to 1,621 s each on 16 vCPUs (AMD EPYC, Intel Xeon).", "r²SCAN relaxation of the stack in our DFT code, 10 runs (376 atoms): 238 to 366 s each on 16 vCPUs (Intel Xeon)."]}